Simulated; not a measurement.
{"material": "amorphous Sr₀.₇P₀.₃O₀.₈₈N₀.₃₈ on GaN", "family": "amorphous insulators on GaN and silicon carbide", "design": {"channel": "GaN", "host": "Sr", "guest": "P", "share": 0.3, "nitrogen": 0.3}, "what": "one periodic stack of amorphous Sr₀.₇P₀.₃O₀.₈₈N₀.₃₈ and GaN(0001), with two interfaces", "formula": "Ga120Sr35H18N141O50P15", "method": "Quenched from the melt with the learned potential PET-MAD, and partly relaxed in r²SCAN with the channel's inner planes held. The barriers use this stack's line-up, HSE06 edges for the channel, and dielectric-dependent PBE0 edges for the vibrating glass. The channel is two mirrored halves, whose backs are capped with hydrogen and face each other across a gap.", "check_against_measurements": {"summary": "Barriers for holes were compared with 18 photoemission values from three groups, mostly of simple oxides on GaN. A change of insulator within one group's values was 0.63 eV off, against 1.03 eV for predicting no change, but among the metal oxides alone it was hardly better than predicting no change. Barriers for electrons failed the same check (1.6 eV off, no better than no change), and oxynitrides, the interface's own dipole and the other properties are unchecked.", "properties": {"barrier for holes": {"bar": "missed, with an error in a change of 0.63 eV, where 0.5 was allowed and predicting no change gives 1.03", "least_change_taken_as_resolved": "0.65 eV"}}, "failed": {"barrier for electrons": "an error in a change of 1.63 eV, against a bar of 0.50 and 1.60 for predicting no change"}}, "known_limit": "Against 12 measured cases on GaN and SiC, ten of this method's conduction edges were within about 0.8 eV, as often high as low. MgO's was about 3 eV too low, and that of an oxide of Al and Ti 1.5 eV too high. So a change in the barrier for electrons between insulators was no better than predicting none.", "caveats": ["By our own rule, a cell is partly crystallised if its cations' strongest Bragg peak is over half a perfect crystal's. Glassy ones have 0.15 to 0.4 of it, and some lie between.", "The hybrid's gaps of these glasses can miss those of real films by about 2 eV either way. Silica's is 9.9 eV against a measured 8.9 (Afanas'ev and Stesmans, 2000), and MgO's barriers on GaN are 2.3 eV for holes and 0.1 for electrons, against a measured 1.2 and 2.8 (Supardan and colleagues, 2019)."], "quench_ps": 13.8, "partly_crystallised": false, "strongest_bragg_peak_of_the_cations": 0.24, "barriers_ev": {"electrons": null, "holes": null}, "r2scan_gap_at_one_k_point_ev": 0.027, "largest_force_left_ev_angstrom": 0.108, "structure_from_learned_potential": {"lattice_angstrom": [[9.567, 5.524, 0.0], [-9.567, 5.524, 0.0], [0.0, 0.0, 49.839]], "sites_fractional": [["Ga", 0.0025, 0.4972, 0.5638], ["Ga", 0.1607, 0.8484, 0.5631], ["Ga", 0.0094, 0.9895, 0.5636], ["Ga", 0.1636, 0.3299, 0.5615], ["Ga", 0.3341, 0.6677, 0.5555], ["Ga", 0.3374, 0.1682, 0.5553], ["Ga", 0.4991, 0.4944, 0.5617], ["Ga", 0.6737, 0.8285, 0.5631], ["Ga", 0.4987, 0.9966, 0.5665], ["Ga", 0.6664, 0.3262, 0.5648], ["Ga", 0.8344, 0.6595, 0.5609], ["Ga", 0.8382, 0.168, 0.5617], ["N", 0.1686, 0.6767, 0.5522], ["N", 0.3358, 0.9997, 0.55], ["N", 0.1677, 0.1647, 0.5499], ["N", 0.3317, 0.4978, 0.55], ["N", 0.5067, 0.8328, 0.5511], ["N", 0.5041, 0.3328, 0.5485], ["N", 0.6649, 0.66, 0.55], ["N", 0.8418, 0.9979, 0.5522], ["N", 0.6651, 0.1577, 0.5509], ["N", 0.8338, 0.4921, 0.5503], ["N", 0.9936, 0.8245, 0.5465], ["N", 0.0019, 0.3329, 0.5481], ["Ga", 0.1638, 0.6676, 0.5106], ["Ga", 0.3339, 0.9979, 0.5101], ["Ga", 0.1648, 0.1658, 0.5098], ["Ga", 0.3331, 0.4979, 0.5097], ["Ga", 0.5035, 0.8362, 0.5105], ["Ga", 0.5028, 0.3346, 0.5095], ["Ga", 0.6671, 0.6663, 0.5105], ["Ga", 0.8351, 0.0001, 0.5114], ["Ga", 0.6663, 0.1659, 0.5115], ["Ga", 0.8331, 0.4984, 0.5111], ["Ga", 0.999, 0.8323, 0.509], ["Ga", 0.9995, 0.3334, 0.5099], ["N", 0.0, 0.5, 0.498], ["N", 0.1667, 0.8333, 0.498], ["N", 0.0, 0.0, 0.498], ["N", 0.1667, 0.3333, 0.498], ["N", 0.3333, 0.6667, 0.498], ["N", 0.3333, 0.1667, 0.498], ["N", 0.5, 0.5, 0.498], ["N", 0.6667, 0.8333, 0.498], ["N", 0.5, 0.0, 0.498], ["N", 0.6667, 0.3333, 0.498], ["N", 0.8333, 0.6667, 0.498], ["N", 0.8333, 0.1667, 0.498], ["Ga", 0.0, 0.5, 0.4587], ["Ga", 0.1667, 0.8333, 0.4587], ["Ga", 0.0, 0.0, 0.4587], ["Ga", 0.1667, 0.3333, 0.4587], ["Ga", 0.3333, 0.6667, 0.4587], ["Ga", 0.3333, 0.1667, 0.4587], ["Ga", 0.5, 0.5, 0.4587], ["Ga", 0.6667, 0.8333, 0.4587], ["Ga", 0.5, 0.0, 0.4587], ["Ga", 0.6667, 0.3333, 0.4587], ["Ga", 0.8333, 0.6667, 0.4587], ["Ga", 0.8333, 0.1667, 0.4587], ["N", 0.1667, 0.6667, 0.4459], ["N", 0.3333, 1.0, 0.4459], ["N", 0.1667, 0.1667, 0.4459], ["N", 0.3333, 0.5, 0.4459], ["N", 0.5, 0.8333, 0.4459], ["N", 0.5, 0.3333, 0.4459], ["N", 0.6667, 0.6667, 0.4459], ["N", 0.8333, 1.0, 0.4459], ["N", 0.6667, 0.1667, 0.4459], ["N", 0.8333, 0.5, 0.4459], ["N", 0.0, 0.8333, 0.4459], ["N", 1.0, 0.3333, 0.4459], ["Ga", 0.1667, 0.6667, 0.4066], ["Ga", 0.3333, 1.0, 0.4066], ["Ga", 0.1667, 0.1667, 0.4066], ["Ga", 0.3333, 0.5, 0.4066], ["Ga", 0.5, 0.8333, 0.4066], ["Ga", 0.5, 0.3333, 0.4066], ["Ga", 0.6667, 0.6667, 0.4066], ["Ga", 0.8333, 1.0, 0.4066], ["Ga", 0.6667, 0.1667, 0.4066], ["Ga", 0.8333, 0.5, 0.4066], ["Ga", 0.0, 0.8333, 0.4066], ["Ga", 1.0, 0.3333, 0.4066], ["N", 0.0, 0.5, 0.3938], ["N", 0.1667, 0.8333, 0.3938], ["N", 0.0, 0.0, 0.3938], ["N", 0.1667, 0.3333, 0.3938], ["N", 0.3333, 0.6667, 0.3938], ["N", 0.3333, 0.1667, 0.3938], ["N", 0.5, 0.5, 0.3938], ["N", 0.6667, 0.8333, 0.3938], ["N", 0.5, 0.0, 0.3938], ["N", 0.6667, 0.3333, 0.3938], ["N", 0.8333, 0.6667, 0.3938], ["N", 0.8333, 0.1667, 0.3938], ["Ga", 0.0, 0.5, 0.3545], ["Ga", 0.1667, 0.8333, 0.3545], ["Ga", 0.0, 0.0, 0.3545], ["Ga", 0.1667, 0.3333, 0.3545], ["Ga", 0.3333, 0.6667, 0.3545], ["Ga", 0.3333, 0.1667, 0.3545], ["Ga", 0.5, 0.5, 0.3545], ["Ga", 0.6667, 0.8333, 0.3545], ["Ga", 0.5, 0.0, 0.3545], ["Ga", 0.6667, 0.3333, 0.3545], ["Ga", 0.8333, 0.6667, 0.3545], ["Ga", 0.8333, 0.1667, 0.3545], ["N", 0.1667, 0.6667, 0.3417], ["N", 0.3333, 1.0, 0.3417], ["N", 0.1667, 0.1667, 0.3417], ["N", 0.3333, 0.5, 0.3417], ["N", 0.5, 0.8333, 0.3417], ["N", 0.5, 0.3333, 0.3417], ["N", 0.6667, 0.6667, 0.3417], ["N", 0.8333, 1.0, 0.3417], ["N", 0.6667, 0.1667, 0.3417], ["N", 0.8333, 0.5, 0.3417], ["N", 0.0, 0.8333, 0.3417], ["N", 1.0, 0.3333, 0.3417], ["H", 0.3333, 1.0, 0.3212], ["H", 0.1667, 0.1667, 0.3212], ["H", 0.3333, 0.5, 0.3212], ["H", 0.5, 0.8333, 0.3212], ["H", 0.6667, 0.6667, 0.3212], ["H", 0.6667, 0.1667, 0.3212], ["H", 0.8333, 0.5, 0.3212], ["H", 0.0, 0.8333, 0.3212], ["H", 1.0, 0.3333, 0.3212], ["Ga", 0.0022, 0.5031, 0.0008], ["Ga", 0.1664, 0.8296, 0.0019], ["Ga", 0.9977, 0.0055, 0.9955], ["Ga", 0.1685, 0.3323, 0.0075], ["Ga", 0.3321, 0.6644, 0.9988], ["Ga", 0.3332, 0.1684, 0.9967], ["Ga", 0.5022, 0.4977, 0.9975], ["Ga", 0.6648, 0.8276, 0.9989], ["Ga", 0.5017, 0.0004, 0.0026], ["Ga", 0.6668, 0.3306, 0.0014], ["Ga", 0.8303, 0.6683, 0.9989], ["Ga", 0.8326, 0.1628, 0.0041], ["N", 0.1672, 0.6647, 0.0144], ["N", 0.3329, 0.0011, 0.0119], ["N", 0.166, 0.1639, 0.0127], ["N", 0.3365, 0.5001, 0.0125], ["N", 0.4998, 0.8305, 0.0121], ["N", 0.4998, 0.3312, 0.012], ["N", 0.6646, 0.6642, 0.0132], ["N", 0.8305, 0.9938, 0.0125], ["N", 0.6672, 0.1669, 0.0151], ["N", 0.8336, 0.5012, 0.0116], ["N", 0.9993, 0.8363, 0.0108], ["N", 0.0008, 0.3348, 0.013], ["Ga", 0.1674, 0.6667, 0.0528], ["Ga", 0.3332, 0.0009, 0.0519], ["Ga", 0.1665, 0.1634, 0.0524], ["Ga", 0.3365, 0.5024, 0.0525], ["Ga", 0.5006, 0.8325, 0.0519], ["Ga", 0.4992, 0.3331, 0.0515], ["Ga", 0.6663, 0.6662, 0.0519], ["Ga", 0.8331, 0.9973, 0.052], ["Ga", 0.6662, 0.167, 0.0536], ["Ga", 0.8332, 0.5009, 0.0519], ["Ga", 0.9992, 0.8339, 0.0511], ["Ga", 0.9993, 0.3342, 0.0534], ["N", 0.0, 0.5, 0.065], ["N", 0.1667, 0.8333, 0.065], ["N", 0.0, 0.0, 0.065], ["N", 0.1667, 0.3333, 0.065], ["N", 0.3333, 0.6667, 0.065], ["N", 0.3333, 0.1667, 0.065], ["N", 0.5, 0.5, 0.065], ["N", 0.6667, 0.8333, 0.065], ["N", 0.5, 0.0, 0.065], ["N", 0.6667, 0.3333, 0.065], ["N", 0.8333, 0.6667, 0.065], ["N", 0.8333, 0.1667, 0.065], ["Ga", 0.0, 0.5, 0.1042], ["Ga", 0.1667, 0.8333, 0.1042], ["Ga", 0.0, 0.0, 0.1042], ["Ga", 0.1667, 0.3333, 0.1042], ["Ga", 0.3333, 0.6667, 0.1042], ["Ga", 0.3333, 0.1667, 0.1042], ["Ga", 0.5, 0.5, 0.1042], ["Ga", 0.6667, 0.8333, 0.1042], ["Ga", 0.5, 0.0, 0.1042], ["Ga", 0.6667, 0.3333, 0.1042], ["Ga", 0.8333, 0.6667, 0.1042], ["Ga", 0.8333, 0.1667, 0.1042], ["N", 0.1667, 0.6667, 0.1171], ["N", 0.3333, 1.0, 0.1171], ["N", 0.1667, 0.1667, 0.1171], ["N", 0.3333, 0.5, 0.1171], ["N", 0.5, 0.8333, 0.1171], ["N", 0.5, 0.3333, 0.1171], ["N", 0.6667, 0.6667, 0.1171], ["N", 0.8333, 1.0, 0.1171], ["N", 0.6667, 0.1667, 0.1171], ["N", 0.8333, 0.5, 0.1171], ["N", 0.0, 0.8333, 0.1171], ["N", 1.0, 0.3333, 0.1171], ["Ga", 0.1667, 0.6667, 0.1563], ["Ga", 0.3333, 1.0, 0.1563], ["Ga", 0.1667, 0.1667, 0.1563], ["Ga", 0.3333, 0.5, 0.1563], ["Ga", 0.5, 0.8333, 0.1563], ["Ga", 0.5, 0.3333, 0.1563], ["Ga", 0.6667, 0.6667, 0.1563], ["Ga", 0.8333, 1.0, 0.1563], ["Ga", 0.6667, 0.1667, 0.1563], ["Ga", 0.8333, 0.5, 0.1563], ["Ga", 0.0, 0.8333, 0.1563], ["Ga", 1.0, 0.3333, 0.1563], ["N", 0.0, 0.5, 0.1692], ["N", 0.1667, 0.8333, 0.1692], ["N", 0.0, 0.0, 0.1692], ["N", 0.1667, 0.3333, 0.1692], ["N", 0.3333, 0.6667, 0.1692], ["N", 0.3333, 0.1667, 0.1692], ["N", 0.5, 0.5, 0.1692], ["N", 0.6667, 0.8333, 0.1692], ["N", 0.5, 0.0, 0.1692], ["N", 0.6667, 0.3333, 0.1692], ["N", 0.8333, 0.6667, 0.1692], ["N", 0.8333, 0.1667, 0.1692], ["Ga", 0.0, 0.5, 0.2084], ["Ga", 0.1667, 0.8333, 0.2084], ["Ga", 0.0, 0.0, 0.2084], ["Ga", 0.1667, 0.3333, 0.2084], ["Ga", 0.3333, 0.6667, 0.2084], ["Ga", 0.3333, 0.1667, 0.2084], ["Ga", 0.5, 0.5, 0.2084], ["Ga", 0.6667, 0.8333, 0.2084], ["Ga", 0.5, 0.0, 0.2084], ["Ga", 0.6667, 0.3333, 0.2084], ["Ga", 0.8333, 0.6667, 0.2084], ["Ga", 0.8333, 0.1667, 0.2084], ["N", 0.1667, 0.6667, 0.2213], ["N", 0.3333, 1.0, 0.2213], ["N", 0.1667, 0.1667, 0.2213], ["N", 0.3333, 0.5, 0.2213], ["N", 0.5, 0.8333, 0.2213], ["N", 0.5, 0.3333, 0.2213], ["N", 0.6667, 0.6667, 0.2213], ["N", 0.8333, 1.0, 0.2213], ["N", 0.6667, 0.1667, 0.2213], ["N", 0.8333, 0.5, 0.2213], ["N", 0.0, 0.8333, 0.2213], ["N", 1.0, 0.3333, 0.2213], ["H", 0.3333, 1.0, 0.2418], ["H", 0.1667, 0.1667, 0.2418], ["H", 0.3333, 0.5, 0.2418], ["H", 0.5, 0.8333, 0.2418], ["H", 0.6667, 0.6667, 0.2418], ["H", 0.6667, 0.1667, 0.2418], ["H", 0.8333, 0.5, 0.2418], ["H", 0.0, 0.8333, 0.2418], ["H", 1.0, 0.3333, 0.2418], ["Sr", 0.388, 0.0367, 0.7471], ["Sr", 0.8199, 0.4585, 0.632], ["P", 0.5975, 0.203, 0.7938], ["O", 0.1606, 0.672, 0.9225], ["O", 0.8179, 0.1662, 0.9671], ["P", 0.7571, 0.7357, 0.6177], ["Sr", 0.8451, 0.3321, 0.8513], ["O", 0.3319, 0.6875, 0.8375], ["P", 0.0144, 0.336, 0.6096], ["N", 0.1076, 0.1968, 0.7542], ["O", 0.4269, 0.375, 0.6454], ["O", 0.4063, 0.8217, 0.6627], ["O", 0.0912, 0.5798, 0.7759], ["N", 0.1991, 0.9179, 0.7864], ["Sr", 0.1898, 0.05, 0.8677], ["O", 0.5905, 0.6033, 0.8696], ["O", 0.8858, 0.4258, 0.7215], ["N", 0.6425, 0.6055, 0.6337], ["O", 0.2099, 0.4365, 0.697], ["O", 0.6654, 0.2272, 0.6563], ["O", 0.0031, 0.0384, 0.9601], ["Sr", 0.9994, 0.7376, 0.759], ["O", 0.6159, 0.8231, 0.8908], ["O", 0.1202, 0.0371, 0.6799], ["O", 0.4597, 0.9579, 0.6017], ["O", 0.4098, 0.8409, 0.7389], ["O", 0.642, 0.305, 0.6], ["O", 0.7987, 0.6696, 0.9616], ["O", 0.0263, 0.5319, 0.963], ["Sr", 0.573, 0.9636, 0.6968], ["O", 0.7198, 0.1141, 0.876], ["Sr", 0.6828, 0.0432, 0.6324], ["Sr", 0.617, 0.5867, 0.7434], ["Sr", 0.5408, 0.6672, 0.8224], ["Sr", 0.3269, 0.741, 0.7902], ["O", 0.3217, 0.9833, 0.8333], ["Sr", 0.149, 0.9731, 0.9375], ["Sr", 0.8548, 0.8766, 0.6955], ["O", 0.997, 0.5694, 0.8705], ["P", 0.2896, 0.0391, 0.807], ["O", 0.7735, 0.6259, 0.7861], ["Sr", 0.6313, 0.8768, 0.7548], ["O", 0.1309, 0.3049, 0.5984], ["O", 0.0102, 0.3207, 0.6397], ["Sr", 0.6212, 0.3228, 0.7001], ["P", 0.17, 0.6624, 0.9531], ["N", 0.6432, 0.1576, 0.8219], ["P", 0.7071, 0.0726, 0.8036], ["N", 0.3037, 0.656, 0.9617], ["N", 0.101, 0.9423, 0.5934], ["O", 0.3959, 0.5742, 0.627], ["P", 0.7089, 0.4912, 0.8033], ["O", 0.9885, 0.8542, 0.8407], ["O", 0.5611, 0.4576, 0.8132], ["P", 0.0016, 0.8176, 0.6145], ["P", 0.6869, 0.1605, 0.9549], ["P", 0.6292, 0.1536, 0.8951], ["N", 0.6958, 0.3651, 0.7844], ["Sr", 0.0413, 0.1058, 0.6438], ["O", 0.8713, 0.1633, 0.8042], ["Sr", 0.2074, 0.5681, 0.8788], ["O", 0.435, 0.0862, 0.7003], ["O", 0.6536, 0.7913, 0.9605], ["N", 0.8553, 0.6885, 0.5985], ["O", 0.34, 0.2703, 0.8951], ["N", 0.5213, 0.5113, 0.9599], ["P", 0.9587, 0.076, 0.7451], ["Sr", 0.5145, 0.3464, 0.8606], ["Sr", 0.0662, 0.702, 0.8277], ["O", 0.1664, 0.796, 0.9645], ["O", 0.8731, 0.1994, 0.5989], ["Sr", 0.9672, 0.9827, 0.8047], ["O", 0.4452, 0.6071, 0.7746], ["Sr", 0.4672, 0.1736, 0.6318], ["N", 0.6705, 0.6531, 0.918], ["O", 0.2245, 0.1325, 0.8165], ["N", 0.6489, 0.9124, 0.808], ["Sr", 0.504, 0.9344, 0.8528], ["O", 0.0123, 0.9462, 0.8997], ["N", 0.8591, 0.1092, 0.7275], ["O", 0.4152, 0.5973, 0.9044], ["O", 0.6832, 0.2962, 0.9635], ["O", 0.8063, 0.6007, 0.7146], ["N", 0.7059, 0.1492, 0.9244], ["Sr", 0.5132, 0.3091, 0.9295], ["Sr", 0.224, 0.8884, 0.6822], ["Sr", 0.9093, 0.3322, 0.7654], ["N", 0.0758, 0.694, 0.7128], ["Sr", 0.9146, 0.4333, 0.9167], ["O", 0.3275, 0.1779, 0.9607], ["P", 0.9261, 0.5693, 0.7063], ["O", 0.8222, 0.0395, 0.6665], ["N", 0.6451, 0.11, 0.7745], ["Sr", 0.2448, 0.2433, 0.709], ["Sr", 0.4262, 0.6133, 0.6782], ["O", 0.8957, 0.5178, 0.6766], ["N", 0.4672, 0.0378, 0.8955], ["Sr", 0.947, 0.2938, 0.6882], ["O", 0.4663, 0.4385, 0.5968], ["P", 0.5707, 0.6681, 0.8959], ["Sr", 0.26, 0.3744, 0.9289], ["Sr", 0.4761, 0.8505, 0.9283], ["Sr", 0.8748, 0.7178, 0.8792], ["N", 0.4362, 0.162, 0.7924], ["P", 0.656, 0.6527, 0.9504], ["N", 0.6777, 0.3162, 0.8896], ["O", 0.7997, 0.5105, 0.8281], ["Sr", 0.2907, 0.7233, 0.6233], ["O", 0.6946, 0.8137, 0.6008], ["N", 0.0301, 0.4801, 0.6001], ["O", 0.6081, 0.7512, 0.7097], ["N", 0.8979, 0.8476, 0.634], ["N", 0.9024, 0.9155, 0.7518], ["O", 0.089, 0.7664, 0.6289], ["P", 0.4791, 0.4977, 0.6258], ["O", 0.461, 0.352, 0.7324], ["Sr", 0.3447, 0.3359, 0.7785], ["Sr", 0.8926, 0.0674, 0.9161], ["Sr", 0.2256, 0.5996, 0.733], ["O", 0.5479, 0.031, 0.9653], ["O", 0.0569, 0.338, 0.9045]]}, "structure_after_r2scan": {"lattice_angstrom": [[9.567, 5.524, 0.0], [-9.567, 5.524, 0.0], [0.0, 0.0, 49.839]], "sites_fractional": [["Ga", 0.0031, 0.5019, 0.5637], ["Ga", 0.1605, 0.8485, 0.563], ["Ga", 0.01, 0.9924, 0.5636], ["Ga", 0.1644, 0.3338, 0.5624], ["Ga", 0.3347, 0.669, 0.5626], ["Ga", 0.3363, 0.1693, 0.5566], ["Ga", 0.4972, 0.4971, 0.5631], ["Ga", 0.6714, 0.831, 0.5632], ["Ga", 0.4976, 0.9968, 0.5667], ["Ga", 0.6661, 0.3286, 0.5655], ["Ga", 0.8341, 0.6632, 0.5615], ["Ga", 0.8385, 0.1709, 0.5619], ["N", 0.1673, 0.678, 0.5514], ["N", 0.3353, 0.0016, 0.55], ["N", 0.1672, 0.1674, 0.5502], ["N", 0.3318, 0.4987, 0.5502], ["N", 0.5068, 0.8358, 0.5509], ["N", 0.5029, 0.3351, 0.5496], ["N", 0.6643, 0.662, 0.5503], ["N", 0.8417, 0.0005, 0.5522], ["N", 0.6655, 0.1611, 0.5511], ["N", 0.8324, 0.4953, 0.5506], ["N", 0.9932, 0.8272, 0.5466], ["N", 0.0023, 0.3355, 0.5484], ["Ga", 0.1659, 0.6681, 0.5116], ["Ga", 0.334, 0.9982, 0.5105], ["Ga", 0.1651, 0.1668, 0.5104], ["Ga", 0.3331, 0.5, 0.5109], ["Ga", 0.5013, 0.8344, 0.5115], ["Ga", 0.5027, 0.3353, 0.5104], ["Ga", 0.6667, 0.6662, 0.511], ["Ga", 0.8347, 0.0001, 0.5117], ["Ga", 0.6658, 0.1657, 0.5119], ["Ga", 0.8334, 0.4989, 0.5115], ["Ga", 0.9991, 0.8322, 0.5093], ["Ga", 1.0, 0.334, 0.5103], ["N", 0.0, 0.5, 0.498], ["N", 0.1667, 0.8333, 0.498], ["N", 0.0, 0.0, 0.498], ["N", 0.1667, 0.3333, 0.498], ["N", 0.3333, 0.6667, 0.498], ["N", 0.3333, 0.1667, 0.498], ["N", 0.5, 0.5, 0.498], ["N", 0.6667, 0.8333, 0.498], ["N", 0.5, 0.0, 0.498], ["N", 0.6667, 0.3333, 0.498], ["N", 0.8333, 0.6667, 0.498], ["N", 0.8333, 0.1667, 0.498], ["Ga", 0.0, 0.5, 0.4587], ["Ga", 0.1667, 0.8333, 0.4587], ["Ga", 0.0, 0.0, 0.4587], ["Ga", 0.1667, 0.3333, 0.4587], ["Ga", 0.3333, 0.6667, 0.4587], ["Ga", 0.3333, 0.1667, 0.4587], ["Ga", 0.5, 0.5, 0.4587], ["Ga", 0.6667, 0.8333, 0.4587], ["Ga", 0.5, 0.0, 0.4587], ["Ga", 0.6667, 0.3333, 0.4587], ["Ga", 0.8333, 0.6667, 0.4587], ["Ga", 0.8333, 0.1667, 0.4587], ["N", 0.1667, 0.6667, 0.4459], ["N", 0.3333, 1.0, 0.4459], ["N", 0.1667, 0.1667, 0.4459], ["N", 0.3333, 0.5, 0.4459], ["N", 0.5, 0.8333, 0.4459], ["N", 0.5, 0.3333, 0.4459], ["N", 0.6667, 0.6667, 0.4459], ["N", 0.8333, 1.0, 0.4459], ["N", 0.6667, 0.1667, 0.4459], ["N", 0.8333, 0.5, 0.4459], ["N", 0.0, 0.8333, 0.4459], ["N", 1.0, 0.3333, 0.4459], ["Ga", 0.1667, 0.6667, 0.4066], ["Ga", 0.3333, 1.0, 0.4066], ["Ga", 0.1667, 0.1667, 0.4066], ["Ga", 0.3333, 0.5, 0.4066], ["Ga", 0.5, 0.8333, 0.4066], ["Ga", 0.5, 0.3333, 0.4066], ["Ga", 0.6667, 0.6667, 0.4066], ["Ga", 0.8333, 1.0, 0.4066], ["Ga", 0.6667, 0.1667, 0.4066], ["Ga", 0.8333, 0.5, 0.4066], ["Ga", 0.0, 0.8333, 0.4066], ["Ga", 1.0, 0.3333, 0.4066], ["N", 0.0, 0.5, 0.3938], ["N", 0.1667, 0.8333, 0.3938], ["N", 0.0, 0.0, 0.3938], ["N", 0.1667, 0.3333, 0.3938], ["N", 0.3333, 0.6667, 0.3938], ["N", 0.3333, 0.1667, 0.3938], ["N", 0.5, 0.5, 0.3938], ["N", 0.6667, 0.8333, 0.3938], ["N", 0.5, 0.0, 0.3938], ["N", 0.6667, 0.3333, 0.3938], ["N", 0.8333, 0.6667, 0.3938], ["N", 0.8333, 0.1667, 0.3938], ["Ga", 0.0, 0.5, 0.3545], ["Ga", 0.1667, 0.8333, 0.3545], ["Ga", 0.0, 0.0, 0.3545], ["Ga", 0.1667, 0.3333, 0.3545], ["Ga", 0.3333, 0.6667, 0.3545], ["Ga", 0.3333, 0.1667, 0.3545], ["Ga", 0.5, 0.5, 0.3545], ["Ga", 0.6667, 0.8333, 0.3545], ["Ga", 0.5, 0.0, 0.3545], ["Ga", 0.6667, 0.3333, 0.3545], ["Ga", 0.8333, 0.6667, 0.3545], ["Ga", 0.8333, 0.1667, 0.3545], ["N", 0.1667, 0.6667, 0.3417], ["N", 0.3333, 1.0, 0.3417], ["N", 0.1667, 0.1667, 0.3417], ["N", 0.3333, 0.5, 0.3417], ["N", 0.5, 0.8333, 0.3417], ["N", 0.5, 0.3333, 0.3417], ["N", 0.6667, 0.6667, 0.3417], ["N", 0.8333, 1.0, 0.3417], ["N", 0.6667, 0.1667, 0.3417], ["N", 0.8333, 0.5, 0.3417], ["N", 0.0, 0.8333, 0.3417], ["N", 1.0, 0.3333, 0.3417], ["H", 0.3333, 1.0, 0.3212], ["H", 0.1667, 0.1667, 0.3212], ["H", 0.3333, 0.5, 0.3212], ["H", 0.5, 0.8333, 0.3212], ["H", 0.6667, 0.6667, 0.3212], ["H", 0.6667, 0.1667, 0.3212], ["H", 0.8333, 0.5, 0.3212], ["H", 0.0, 0.8333, 0.3212], ["H", 1.0, 0.3333, 0.3212], ["Ga", 0.0029, 0.5046, 0.0003], ["Ga", 0.1672, 0.8309, 0.0018], ["Ga", 0.9997, 0.0053, 0.9956], ["Ga", 0.1685, 0.3316, 0.0066], ["Ga", 0.3321, 0.6654, 0.9985], ["Ga", 0.3349, 0.1685, 0.9973], ["Ga", 0.5021, 0.498, 0.9983], ["Ga", 0.6654, 0.8273, 0.9988], ["Ga", 0.5037, 0.0017, 0.0022], ["Ga", 0.6672, 0.3314, 0.0012], ["Ga", 0.8298, 0.668, 0.999], ["Ga", 0.8335, 0.1635, 0.0036], ["N", 0.1672, 0.6655, 0.0145], ["N", 0.3347, 0.0006, 0.0123], ["N", 0.1673, 0.1645, 0.0131], ["N", 0.3355, 0.5005, 0.0127], ["N", 0.5008, 0.8314, 0.0121], ["N", 0.5013, 0.332, 0.0127], ["N", 0.6658, 0.6654, 0.0138], ["N", 0.8312, 0.9948, 0.0125], ["N", 0.6686, 0.168, 0.0152], ["N", 0.8344, 0.5016, 0.0119], ["N", 0.9995, 0.8354, 0.0111], ["N", 0.0016, 0.3359, 0.0129], ["Ga", 0.1673, 0.6668, 0.0526], ["Ga", 0.3335, 0.0008, 0.0517], ["Ga", 0.1667, 0.1638, 0.0522], ["Ga", 0.336, 0.5022, 0.0522], ["Ga", 0.5006, 0.8327, 0.0515], ["Ga", 0.4996, 0.3331, 0.0515], ["Ga", 0.6666, 0.6666, 0.052], ["Ga", 0.833, 0.9973, 0.0516], ["Ga", 0.6663, 0.1671, 0.0533], ["Ga", 0.8332, 0.501, 0.0516], ["Ga", 0.9991, 0.8338, 0.0509], ["Ga", 0.9995, 0.3345, 0.0529], ["N", 0.0, 0.5, 0.065], ["N", 0.1667, 0.8333, 0.065], ["N", 0.0, 0.0, 0.065], ["N", 0.1667, 0.3333, 0.065], ["N", 0.3333, 0.6667, 0.065], ["N", 0.3333, 0.1667, 0.065], ["N", 0.5, 0.5, 0.065], ["N", 0.6667, 0.8333, 0.065], ["N", 0.5, 0.0, 0.065], ["N", 0.6667, 0.3333, 0.065], ["N", 0.8333, 0.6667, 0.065], ["N", 0.8333, 0.1667, 0.065], ["Ga", 0.0, 0.5, 0.1042], ["Ga", 0.1667, 0.8333, 0.1042], ["Ga", 0.0, 0.0, 0.1042], ["Ga", 0.1667, 0.3333, 0.1042], ["Ga", 0.3333, 0.6667, 0.1042], ["Ga", 0.3333, 0.1667, 0.1042], ["Ga", 0.5, 0.5, 0.1042], ["Ga", 0.6667, 0.8333, 0.1042], ["Ga", 0.5, 0.0, 0.1042], ["Ga", 0.6667, 0.3333, 0.1042], ["Ga", 0.8333, 0.6667, 0.1042], ["Ga", 0.8333, 0.1667, 0.1042], ["N", 0.1667, 0.6667, 0.1171], ["N", 0.3333, 1.0, 0.1171], ["N", 0.1667, 0.1667, 0.1171], ["N", 0.3333, 0.5, 0.1171], ["N", 0.5, 0.8333, 0.1171], ["N", 0.5, 0.3333, 0.1171], ["N", 0.6667, 0.6667, 0.1171], ["N", 0.8333, 1.0, 0.1171], ["N", 0.6667, 0.1667, 0.1171], ["N", 0.8333, 0.5, 0.1171], ["N", 0.0, 0.8333, 0.1171], ["N", 1.0, 0.3333, 0.1171], ["Ga", 0.1667, 0.6667, 0.1563], ["Ga", 0.3333, 1.0, 0.1563], ["Ga", 0.1667, 0.1667, 0.1563], ["Ga", 0.3333, 0.5, 0.1563], ["Ga", 0.5, 0.8333, 0.1563], ["Ga", 0.5, 0.3333, 0.1563], ["Ga", 0.6667, 0.6667, 0.1563], ["Ga", 0.8333, 1.0, 0.1563], ["Ga", 0.6667, 0.1667, 0.1563], ["Ga", 0.8333, 0.5, 0.1563], ["Ga", 0.0, 0.8333, 0.1563], ["Ga", 1.0, 0.3333, 0.1563], ["N", 0.0, 0.5, 0.1692], ["N", 0.1667, 0.8333, 0.1692], ["N", 0.0, 0.0, 0.1692], ["N", 0.1667, 0.3333, 0.1692], ["N", 0.3333, 0.6667, 0.1692], ["N", 0.3333, 0.1667, 0.1692], ["N", 0.5, 0.5, 0.1692], ["N", 0.6667, 0.8333, 0.1692], ["N", 0.5, 0.0, 0.1692], ["N", 0.6667, 0.3333, 0.1692], ["N", 0.8333, 0.6667, 0.1692], ["N", 0.8333, 0.1667, 0.1692], ["Ga", 0.0, 0.5, 0.2084], ["Ga", 0.1667, 0.8333, 0.2084], ["Ga", 0.0, 0.0, 0.2084], ["Ga", 0.1667, 0.3333, 0.2084], ["Ga", 0.3333, 0.6667, 0.2084], ["Ga", 0.3333, 0.1667, 0.2084], ["Ga", 0.5, 0.5, 0.2084], ["Ga", 0.6667, 0.8333, 0.2084], ["Ga", 0.5, 0.0, 0.2084], ["Ga", 0.6667, 0.3333, 0.2084], ["Ga", 0.8333, 0.6667, 0.2084], ["Ga", 0.8333, 0.1667, 0.2084], ["N", 0.1667, 0.6667, 0.2213], ["N", 0.3333, 1.0, 0.2213], ["N", 0.1667, 0.1667, 0.2213], ["N", 0.3333, 0.5, 0.2213], ["N", 0.5, 0.8333, 0.2213], ["N", 0.5, 0.3333, 0.2213], ["N", 0.6667, 0.6667, 0.2213], ["N", 0.8333, 1.0, 0.2213], ["N", 0.6667, 0.1667, 0.2213], ["N", 0.8333, 0.5, 0.2213], ["N", 0.0, 0.8333, 0.2213], ["N", 1.0, 0.3333, 0.2213], ["H", 0.3333, 1.0, 0.2418], ["H", 0.1667, 0.1667, 0.2418], ["H", 0.3333, 0.5, 0.2418], ["H", 0.5, 0.8333, 0.2418], ["H", 0.6667, 0.6667, 0.2418], ["H", 0.6667, 0.1667, 0.2418], ["H", 0.8333, 0.5, 0.2418], ["H", 0.0, 0.8333, 0.2418], ["H", 1.0, 0.3333, 0.2418], ["Sr", 0.3646, 0.0512, 0.7464], ["Sr", 0.8169, 0.4702, 0.6322], ["P", 0.5793, 0.2204, 0.7939], ["O", 0.1618, 0.6804, 0.9225], ["O", 0.8226, 0.1754, 0.967], ["P", 0.7597, 0.7471, 0.618], ["Sr", 0.8367, 0.3441, 0.8498], ["O", 0.3341, 0.7094, 0.8374], ["P", 0.0108, 0.3444, 0.6097], ["N", 0.086, 0.2125, 0.7559], ["O", 0.4384, 0.3887, 0.6479], ["O", 0.391, 0.8303, 0.6648], ["O", 0.0691, 0.5985, 0.7774], ["N", 0.1773, 0.9315, 0.7869], ["Sr", 0.1726, 0.074, 0.8657], ["O", 0.596, 0.6288, 0.8699], ["O", 0.8759, 0.4495, 0.7221], ["N", 0.6488, 0.6222, 0.6357], ["O", 0.1864, 0.4505, 0.6987], ["O", 0.6642, 0.2381, 0.658], ["O", 0.009, 0.0404, 0.9606], ["Sr", 0.98, 0.7551, 0.7592], ["O", 0.6462, 0.8456, 0.8968], ["O", 0.1006, 0.0506, 0.6832], ["O", 0.4601, 0.9691, 0.6023], ["O", 0.3874, 0.8545, 0.7411], ["O", 0.6415, 0.3094, 0.6007], ["O", 0.794, 0.6643, 0.9623], ["O", 0.0268, 0.538, 0.9629], ["Sr", 0.5629, 0.9841, 0.6964], ["O", 0.712, 0.122, 0.8753], ["Sr", 0.682, 0.059, 0.6322], ["Sr", 0.602, 0.6036, 0.7446], ["Sr", 0.5401, 0.6928, 0.8222], ["Sr", 0.308, 0.7528, 0.7902], ["O", 0.3036, 0.004, 0.8335], ["Sr", 0.1601, 0.9839, 0.9355], ["Sr", 0.8393, 0.883, 0.6958], ["O", 0.9922, 0.5838, 0.8696], ["P", 0.2706, 0.0562, 0.8066], ["O", 0.7593, 0.6462, 0.7889], ["Sr", 0.6085, 0.8916, 0.756], ["O", 0.1302, 0.3153, 0.5995], ["O", 0.002, 0.3294, 0.64], ["Sr", 0.5996, 0.3423, 0.6991], ["P", 0.1706, 0.6687, 0.9529], ["N", 0.6227, 0.1766, 0.8225], ["P", 0.6953, 0.0979, 0.8043], ["N", 0.3034, 0.6605, 0.9617], ["N", 0.1045, 0.9482, 0.5932], ["O", 0.3977, 0.5833, 0.631], ["P", 0.6895, 0.5066, 0.8046], ["O", 0.9699, 0.8738, 0.841], ["O", 0.5405, 0.4714, 0.814], ["P", 0.0031, 0.8286, 0.6147], ["P", 0.6904, 0.1671, 0.9545], ["P", 0.6287, 0.1638, 0.8954], ["N", 0.6783, 0.3842, 0.7852], ["Sr", 0.0311, 0.1177, 0.6458], ["O", 0.8589, 0.1958, 0.8065], ["Sr", 0.2046, 0.5849, 0.8764], ["O", 0.4211, 0.1015, 0.6994], ["O", 0.6537, 0.7895, 0.9611], ["N", 0.8565, 0.6966, 0.5992], ["O", 0.3396, 0.2862, 0.8952], ["N", 0.5168, 0.5106, 0.9614], ["P", 0.9395, 0.0944, 0.7454], ["Sr", 0.5192, 0.3695, 0.8608], ["Sr", 0.0395, 0.7171, 0.8255], ["O", 0.1678, 0.8022, 0.9646], ["O", 0.8722, 0.2046, 0.5991], ["Sr", 0.9448, 0.0021, 0.8053], ["O", 0.4377, 0.6296, 0.7761], ["Sr", 0.4649, 0.183, 0.6327], ["N", 0.6609, 0.6412, 0.9188], ["O", 0.2056, 0.1502, 0.8157], ["N", 0.6468, 0.9398, 0.809], ["Sr", 0.4856, 0.9563, 0.8511], ["O", 0.0122, 0.9562, 0.9001], ["N", 0.8414, 0.1318, 0.7287], ["O", 0.4215, 0.6269, 0.9039], ["O", 0.6818, 0.299, 0.9639], ["O", 0.7859, 0.6154, 0.7146], ["N", 0.7095, 0.1583, 0.9241], ["Sr", 0.5104, 0.3151, 0.9292], ["Sr", 0.206, 0.902, 0.6816], ["Sr", 0.8905, 0.3531, 0.7656], ["N", 0.056, 0.7177, 0.7134], ["Sr", 0.9154, 0.4466, 0.9152], ["O", 0.3343, 0.1752, 0.9617], ["P", 0.9091, 0.5889, 0.7063], ["O", 0.8116, 0.051, 0.6677], ["N", 0.6336, 0.1316, 0.7751], ["Sr", 0.2242, 0.261, 0.7105], ["Sr", 0.4099, 0.6259, 0.6808], ["O", 0.8814, 0.5358, 0.6769], ["N", 0.4657, 0.0495, 0.8978], ["Sr", 0.9239, 0.3088, 0.6877], ["O", 0.4711, 0.4536, 0.5991], ["P", 0.5789, 0.6854, 0.8972], ["Sr", 0.2631, 0.3988, 0.9265], ["Sr", 0.4754, 0.8613, 0.9274], ["Sr", 0.8702, 0.7326, 0.8791], ["N", 0.4176, 0.1765, 0.7918], ["P", 0.6519, 0.6492, 0.951], ["N", 0.6749, 0.3257, 0.8906], ["O", 0.774, 0.5206, 0.8304], ["Sr", 0.2888, 0.7331, 0.6245], ["O", 0.6932, 0.8191, 0.6008], ["N", 0.0231, 0.4867, 0.6004], ["O", 0.5938, 0.7702, 0.7114], ["N", 0.9009, 0.8637, 0.6335], ["N", 0.8828, 0.9347, 0.7524], ["O", 0.0885, 0.7803, 0.6307], ["P", 0.4849, 0.512, 0.6283], ["O", 0.4422, 0.3694, 0.7331], ["Sr", 0.3319, 0.3561, 0.7798], ["Sr", 0.888, 0.0712, 0.9145], ["Sr", 0.1981, 0.6174, 0.7325], ["O", 0.5552, 0.0342, 0.9656], ["O", 0.0578, 0.3523, 0.9031]]}, "definitions": "The barrier for holes is the channel's valence edge less the insulator's, and that for electrons is the insulator's conduction edge less the channel's. By our own rule, the glass's valence edge passes over one filled level for every 20 anions, which in oxides usually puts it 0.2 to 0.7 eV under the highest, and with nitrogen can put it further. Its conduction edge passes over up to as many empty levels that are spread over fewer than ten atoms.", "notes_on_the_results": {"why_null": "Most of this design's stacks have no gap, so charge can cross their interfaces and pin the line-up. The mean barriers are left null, as are those of each stack with no gap."}, "run_times": ["r²SCAN and HSE06 on the channel's crystal (4 atoms): 11 s on 16 vCPUs (Intel Xeon).", "melt, quench and vibrations of the glass with PET-MAD, 6 runs (106 atoms): 1,829 to 1,896 s each on 4 vCPUs (AMD EPYC).", "r²SCAN relaxation of the glass in the DFT code, 6 runs (106 atoms): 182 to 665 s each on 16 vCPUs (AMD EPYC, Intel Xeon).", "levels of the glass in the DFT code, once with HSE06 and twice with dielectric-dependent PBE0, 6 runs (106 atoms): 211 to 409 s each on 16 vCPUs (AMD EPYC, Intel Xeon).", "melt and quench of the insulator on the channel with PET-MAD, 10 runs (289 atoms): 695 to 4,413 s each on 16 vCPUs (AMD EPYC, Intel Xeon).", "r²SCAN relaxation of the stack in the DFT code, 10 runs (379 atoms): 596 to 2,783 s each on 16 vCPUs (AMD EPYC, Intel Xeon)."]}